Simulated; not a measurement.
{"material": "amorphous SiO₂/largely crystalline HfO₂ with an oxide layer of 50% Gd and 50% La, at 10.9×10¹⁴ cations/cm²", "family": "thinner and thicker dipole layers between amorphous silica and largely crystalline hafnia", "design": {"dopant": "Gd", "codopant": "La", "share": 50, "cations": 12}, "added_cations_1e14_per_cm2": {"Gd": 5.44, "La": 5.44}, "method": "Learned potentials made this structure. NEP89 quenched the two films, and PET-MAD relaxed them, and then, with every mass set to 25 u, melted the middle of the stack at 5000 K, held it at 3200 K for 4.5 ps, cooled it to 1400 K in 9 ps and then to 100 K, and relaxed it. r²SCAN in VASP at 420 eV (PAW, Γ point, dipole correction) then relaxed it for up to 12 steps, towards 0.12 eV/Å. Atoms tagged 0 stayed where the potentials put them, and those tagged 2 moved as one body. A threshold shift is the vacuum step of a blank, which is the same stack with a layer of HfO₂, less this stack's. The learned potential is poor for open 4f shells, so it melted Y in place of Gd, and only the DFT relaxation tells the two apart. There Gd is trivalent, with its 4f electrons held in the core, so their levels are left out of the gap. Our DFT code has no PAW file of Eu, Gd or Yb with 4f in the core, so VASP calculated these cells. The undoped ones are our DFT code's. The blank's layer has as many cations as this one. What HSE06 adds to the blank is taken from a blank with eight. No cell was tested for whether bonds still join the silica to the hafnia.", "check_against_measurements": "At this dose the method failed its check. With La, Al and Y, mean shifts from the blank were 0.37 V off, where predicting no shift gives 0.29, though the three came out in the measured order. From the stack with no layer, which wasn't the check's zero, they were 0.20 V off. The measured values were interpolated or scaled from other doses, and the other elements and quantities are unchecked at this one. Measured with Gd alone, in other stacks: about −0.35 V from a cap of unknown dose, though +0.11 V without the gate's silicon overlayer (Caraveo-Frescas et al., Applied Physics Letters, 2012). Measured with La alone, in other stacks: −55 mV for each 10¹⁴/cm² (Suarez-Segovia et al., IEEE Electron Device Letters), and −0.35 V from a cap of unknown dose (Sato et al., VLSI Symposium 2008).", "limits": "There is no silicon channel, gate metal or fixed charge, and the layer was put at the interface by hand. The potentials have no explicit long-range electrostatics. PET-MAD's energies favour large dipoles more than r²SCAN's do, so it probably exaggerates differences between layers. The slab's free faces can set its gap. The melt's height is fixed by an assumed volume for each oxide, which the added thickness mostly repeats.", "note": "This is one small glass. Its step scatters from glass to glass by 0.6 to 1.2 V, depending on the layer, so only the mean of many is a prediction. A state's shares are of its weight inside VASP's PAW spheres, and another division would give other shares.", "zero_of_the_shifts": "The blank only adds HfO₂ to HfO₂, which should shift nothing, yet its vacuum step lies 0.41 ± 0.05 V from that of the stack with no layer, for an unknown cause. So the zero of these shifts is unsure by about that much, and those from the blank were mostly more negative than the measured ones.", "threshold_shift_of_all_cells_V": {"mean": -0.717, "standard_error": 0.077, "cells": 127, "mean_from_the_stack_with_no_layer": -0.307}, "r2SCAN": {"vacuum_step_hafnia_less_silica_eV": -0.766, "slab_gap_eV": 4.233, "highest_filled_state_shares": {"O": 0.92, "Si": 0.0, "Hf": 0.06, "Gd": 0.0, "La": 0.02}, "lowest_empty_state_shares": {"O": 0.03, "Si": 0.0, "Hf": 0.01, "Gd": 0.06, "La": 0.9}, "threshold_shift_V": -0.486, "largest_force_left_eV_per_angstrom": 1.095, "dopants": {"Gd": {"effective_coordination_number": 5.57, "oxygen_bond_angstrom": 2.318, "share_of_its_oxygens_on_Si": 0.67, "share_of_its_oxygens_on_Hf": 0.41}, "La": {"effective_coordination_number": 5.45, "oxygen_bond_angstrom": 2.435, "share_of_its_oxygens_on_Si": 0.29, "share_of_its_oxygens_on_Hf": 0.68}}, "Si_O_Si_bridges": 38, "oxygens_on_one_Si": 20, "O_O_bonds": 0}, "structure_from_the_learned_potentials": {"cell_angstrom": [10.5, 10.5, 31.0], "elements": "O O O O Si O O Si Si Si O O Si O O O O Si Si O O O O O Si Si O Si O O O O O Si Si Si O Si Si Si Si O O O O O O Si O O O O O O O O O O Si Si Si O O Si O O Si O O O Si O O O Hf O O Hf O O O Hf O O Hf O Hf Hf O O O O Hf Hf Hf O O O Hf Hf O O O O O O O Hf Hf Hf Hf O O Hf Hf O O O O Hf O O Hf Hf O Hf O Hf O O O Hf O O O O O O Hf O O O O O O Gd O O Gd O Gd Gd Gd O La O O O La O O O O La La O O Gd O O La O O La", "tags": "010010111110011101101110100110101000000001110010011010100001000001101110212112121222212221121112211222222211111112221111121121121212121222221211111111111111111111111111111111", "positions_angstrom": [[6.782, 2.084, 7.519], [9.793, 6.629, 10.333], [2.41, 1.189, 8.316], [6.141, 0.869, 5.279], [1.626, 5.762, 11.929], [6.708, 7.78, 6.548], [5.748, 7.728, 11.785], [10.449, 0.733, 11.648], [10.218, 5.121, 9.822], [7.099, 8.634, 12.179], [6.538, 9.057, 15.461], [4.824, 8.987, 5.4], [7.979, 6.825, 6.966], [5.517, 2.346, 12.036], [4.648, 6.072, 10.006], [1.156, 4.967, 10.591], [10.348, 5.186, 8.201], [2.42, 0.464, 9.767], [8.407, 7.292, 9.878], [9.706, 1.882, 7.922], [1.289, 1.004, 10.795], [7.833, 1.456, 14.938], [7.219, 6.21, 10.116], [5.014, 4.557, 7.716], [4.818, 2.101, 10.621], [10.426, 5.354, 6.586], [1.465, 5.712, 6.134], [7.646, 1.966, 16.523], [2.145, 9.409, 9.364], [2.702, 5.34, 8.411], [9.172, 4.012, 10.345], [10.083, 3.88, 6.029], [9.832, 1.935, 12.592], [9.359, 0.531, 8.756], [7.016, 2.098, 5.906], [4.957, 0.007, 6.007], [5.346, 5.989, 5.458], [6.513, 0.741, 8.376], [1.21, 9.049, 8.039], [5.143, 7.518, 6.067], [9.977, 2.309, 6.375], [8.062, 8.55, 10.845], [1.685, 1.846, 14.018], [7.227, 3.55, 16.56], [9.336, 6.486, 6.09], [7.905, 10.429, 8.394], [3.792, 0.851, 10.511], [2.366, 6.455, 7.284], [0.948, 1.643, 6.04], [6.768, 10.133, 12.589], [6.168, 1.43, 9.817], [7.331, 5.355, 7.155], [2.342, 7.206, 11.968], [8.602, 1.874, 5.566], [4.23, 3.454, 9.876], [1.222, 7.476, 7.83], [6.362, 3.542, 5.506], [3.753, 7.246, 6.93], [2.174, 0.802, 6.72], [5.902, 6.242, 11.037], [5.979, 4.816, 6.436], [10.334, 9.829, 8.315], [5.356, 10.391, 7.605], [4.13, 4.898, 9.032], [1.809, 9.721, 6.692], [1.671, 10.273, 15.387], [7.856, 8.179, 15.054], [3.577, 0.885, 5.9], [9.312, 0.786, 10.387], [4.72, 5.56, 15.666], [2.467, 1.279, 15.288], [8.545, 7.534, 8.285], [7.602, 5.595, 23.894], [5.454, 9.277, 20.545], [2.35, 6.714, 24.191], [2.411, 9.388, 21.434], [7.788, 7.834, 13.442], [9.352, 1.463, 24.192], [9.89, 9.631, 20.862], [7.6, 8.121, 23.702], [9.367, 1.612, 22.164], [4.1, 4.131, 25.291], [4.092, 2.874, 23.708], [5.85, 8.087, 25.654], [2.35, 1.466, 24.192], [7.773, 1.102, 20.052], [5.852, 6.713, 24.186], [4.099, 9.38, 25.289], [2.353, 5.28, 25.721], [5.448, 4.472, 18.371], [0.3, 1.828, 19.749], [0.597, 8.121, 23.705], [2.75, 6.248, 16.43], [9.488, 5.674, 20.356], [6.369, 5.441, 16.833], [5.853, 5.279, 25.714], [0.598, 2.872, 23.71], [4.015, 7.064, 19.879], [2.128, 9.261, 17.073], [5.851, 1.463, 24.191], [9.351, 2.836, 25.662], [2.348, 8.088, 25.66], [5.85, 0.027, 25.717], [2.351, 0.029, 25.718], [4.1, 0.348, 23.899], [7.6, 2.871, 23.707], [2.332, 6.889, 22.018], [5.689, 5.695, 20.044], [7.565, 2.448, 21.492], [0.366, 2.819, 21.534], [4.12, 8.18, 21.559], [0.884, 4.573, 20.696], [2.75, 7.298, 14.611], [0.6, 9.376, 25.29], [7.601, 9.376, 25.288], [9.351, 0.026, 25.719], [3.81, 4.715, 20.849], [8.958, 1.488, 17.397], [5.692, 6.916, 22.008], [9.333, 0.286, 19.137], [9.534, 6.988, 22.024], [7.601, 0.346, 23.9], [2.338, 5.843, 20.071], [4.33, 2.924, 21.528], [9.35, 8.084, 25.657], [0.664, 8.28, 21.593], [4.074, 2.04, 19.779], [7.602, 4.129, 25.287], [1.543, 4.812, 15.655], [9.349, 5.278, 25.716], [6.31, 1.088, 16.949], [0.601, 4.128, 25.294], [2.311, 2.039, 21.916], [5.849, 2.839, 25.659], [0.647, 9.823, 18.294], [0.601, 0.345, 23.899], [0.602, 5.593, 23.901], [2.349, 2.838, 25.664], [9.352, 6.712, 24.188], [4.092, 8.123, 23.705], [7.622, 6.388, 20.284], [4.1, 5.597, 23.9], [2.366, 5.195, 18.177], [6.186, 3.905, 21.028], [1.079, 7.528, 16.688], [4.155, 6.126, 13.422], [5.864, 5.204, 12.239], [9.54, 5.541, 18.331], [9.57, 7.627, 17.54], [2.196, 2.076, 16.7], [5.976, 0.425, 14.451], [0.804, 3.848, 13.909], [9.997, 0.819, 14.674], [6.191, 6.854, 18.212], [7.789, 2.7, 11.466], [2.644, 4.737, 12.725], [9.306, 8.91, 15.346], [3.654, 7.946, 17.192], [4.471, 2.424, 17.578], [7.872, 6.819, 15.997], [9.014, 3.877, 21.08], [4.061, 1.126, 15.176], [0.357, 5.946, 12.987], [7.6, 8.593, 21.291], [0.348, 3.629, 17.375], [3.545, 10.423, 18.002], [5.804, 1.592, 22.125], [0.969, 8.002, 13.626], [0.619, 7.129, 19.902], [0.068, 9.982, 12.677], [2.306, 0.551, 19.906], [8.284, 9.114, 18.627], [10.075, 2.902, 15.384], [5.614, 9.1, 18.05]]}, "structure_after_r2SCAN": {"cell_angstrom": [10.5, 10.5, 31.0], "elements": "O O O O Si O O Si Si Si O O Si O O O O Si Si O O O O O Si Si O Si O O O O O Si Si Si O Si Si Si Si O O O O O O Si O O O O O O O O O O Si Si Si O O Si O O Si O O O Si O O O Hf O O Hf O O O Hf O O Hf O Hf Hf O O O O Hf Hf Hf O O O Hf Hf O O O O O O O Hf Hf Hf Hf O O Hf Hf O O O O Hf O O Hf Hf O Hf O Hf O O O Hf O O O O O O Hf O O O O O O Gd O O Gd O Gd Gd Gd O La O O O La O O O O La La O O Gd O O La O O La", "tags": "010010111110011101101110100110101000000001110010011010100001000001101110212112121222212221121112211222222211111112221111121121121212121222221211111111111111111111111111111111", "positions_angstrom": [[6.782, 2.084, 7.519], [9.837, 6.764, 10.292], [2.41, 1.189, 8.316], [6.141, 0.869, 5.279], [1.658, 6.129, 11.818], [6.708, 7.78, 6.548], [5.761, 7.568, 11.75], [10.364, 0.92, 11.589], [10.254, 5.234, 9.827], [6.981, 8.699, 12.035], [6.352, 9.379, 15.182], [4.824, 8.987, 5.4], [7.979, 6.825, 6.966], [5.419, 2.271, 12.078], [4.697, 6.044, 10.003], [1.207, 5.175, 10.565], [10.348, 5.186, 8.201], [2.375, 0.482, 9.775], [8.417, 7.345, 9.856], [9.706, 1.882, 7.922], [1.236, 1.094, 10.745], [7.632, 1.89, 14.49], [7.295, 6.185, 10.028], [5.014, 4.557, 7.716], [4.788, 2.072, 10.611], [10.426, 5.354, 6.586], [1.465, 5.712, 6.134], [7.474, 2.319, 16.114], [2.125, 9.423, 9.368], [2.702, 5.34, 8.411], [9.238, 4.158, 10.446], [10.083, 3.88, 6.029], [9.747, 2.162, 12.469], [9.359, 0.531, 8.756], [7.016, 2.098, 5.906], [4.957, 0.007, 6.007], [5.346, 5.989, 5.458], [6.513, 0.741, 8.376], [1.21, 9.049, 8.039], [5.143, 7.518, 6.067], [9.977, 2.309, 6.375], [7.966, 8.614, 10.737], [1.49, 2.1, 13.862], [7.085, 3.891, 16.275], [9.336, 6.486, 6.09], [7.905, 10.429, 8.394], [3.742, 0.835, 10.54], [2.366, 6.455, 7.284], [0.948, 1.643, 6.04], [6.323, 10.129, 12.289], [6.108, 1.443, 9.792], [7.331, 5.355, 7.155], [2.348, 7.571, 11.808], [8.602, 1.874, 5.566], [4.23, 3.453, 9.883], [1.222, 7.476, 7.83], [6.362, 3.542, 5.506], [3.753, 7.246, 6.93], [2.174, 0.802, 6.72], [6.012, 6.126, 10.959], [5.979, 4.816, 6.436], [10.334, 9.829, 8.315], [5.356, 10.391, 7.605], [4.13, 4.898, 9.032], [1.809, 9.721, 6.692], [1.655, 10.489, 15.138], [7.712, 8.53, 14.896], [3.577, 0.885, 5.9], [9.266, 0.824, 10.352], [4.662, 5.85, 15.478], [2.316, 1.541, 15.103], [8.545, 7.534, 8.285], [7.342, 6.053, 23.46], [5.232, 9.704, 20.16], [2.09, 7.172, 23.756], [2.16, 9.803, 20.915], [7.768, 8.086, 13.325], [9.092, 1.92, 23.757], [9.659, 10.076, 20.465], [7.34, 8.579, 23.267], [9.104, 2.029, 21.742], [3.84, 4.588, 24.856], [3.832, 3.331, 23.273], [5.591, 8.544, 25.219], [2.09, 1.923, 23.758], [7.576, 1.641, 19.554], [5.592, 7.17, 23.751], [3.84, 9.837, 24.854], [2.093, 5.738, 25.286], [5.33, 4.822, 18.102], [0.051, 2.264, 19.304], [0.337, 8.578, 23.27], [2.679, 6.534, 16.143], [9.256, 6.061, 20.01], [6.291, 5.791, 16.631], [5.594, 5.736, 25.28], [0.339, 3.329, 23.275], [3.768, 7.467, 19.548], [1.99, 9.522, 16.831], [5.592, 1.921, 23.756], [9.091, 3.293, 25.228], [2.088, 8.545, 25.226], [5.591, 0.485, 25.283], [2.092, 0.487, 25.284], [3.84, 0.806, 23.464], [7.34, 3.328, 23.272], [2.061, 7.346, 21.622], [5.45, 6.117, 19.738], [7.311, 2.886, 21.077], [0.105, 3.216, 21.129], [3.875, 8.643, 21.141], [0.643, 4.984, 20.345], [2.898, 7.65, 14.406], [0.34, 9.834, 24.855], [7.341, 9.833, 24.853], [9.092, 0.483, 25.284], [3.567, 5.142, 20.522], [8.801, 1.708, 16.888], [5.441, 7.367, 21.611], [9.093, 0.691, 18.758], [9.314, 7.429, 21.61], [7.342, 0.804, 23.466], [2.109, 6.26, 19.764], [4.091, 3.344, 21.133], [9.09, 8.542, 25.222], [0.422, 8.725, 21.173], [3.828, 2.52, 19.358], [7.342, 4.587, 24.852], [1.556, 5.053, 15.369], [9.09, 5.736, 25.282], [6.153, 1.441, 16.556], [0.342, 4.585, 24.859], [2.057, 2.45, 21.494], [5.59, 3.296, 25.224], [0.408, 10.112, 17.909], [0.342, 0.802, 23.465], [0.343, 6.051, 23.466], [2.09, 3.295, 25.229], [9.093, 7.17, 23.753], [3.832, 8.581, 23.27], [7.398, 6.745, 19.97], [3.84, 6.055, 23.465], [2.147, 5.592, 17.888], [5.93, 4.338, 20.71], [0.931, 7.855, 16.119], [4.211, 6.45, 13.254], [6.117, 5.013, 12.082], [9.31, 5.878, 18.005], [9.494, 8.051, 17.322], [1.955, 2.307, 16.514], [5.744, 0.796, 14.05], [0.683, 4.131, 13.6], [9.857, 1.149, 14.608], [5.972, 7.222, 17.953], [7.694, 3.079, 11.646], [2.685, 5.099, 12.601], [9.097, 9.334, 15.239], [3.444, 8.196, 17.027], [4.372, 2.843, 17.19], [7.734, 7.183, 15.838], [8.782, 4.281, 20.716], [3.902, 1.551, 14.946], [0.373, 6.319, 12.851], [7.366, 8.968, 20.88], [0.214, 4.048, 17.101], [3.391, 10.742, 17.648], [5.562, 2.013, 21.699], [0.963, 8.348, 13.622], [0.371, 7.548, 19.486], [-0.062, 10.211, 12.656], [2.084, 1.033, 19.436], [8.026, 9.52, 18.338], [9.866, 3.37, 15.122], [5.443, 9.484, 17.694]]}, "run_times": ["melt and quench of 2 cells with the learned potential PET-MAD, 64 runs (174 atoms): 2,532 to 4,941 s each on 4 vCPUs (AMD EPYC, Intel Xeon).", "r²SCAN relaxation in VASP, 127 runs (174 atoms): 2,236 to 8,205 s each on 16 vCPUs (AMD EPYC, Intel Xeon).", "HSE06 single point in VASP, 4 runs (174 atoms): 1,864 to 2,504 s each on 16 vCPUs (AMD EPYC, Intel Xeon)."]}